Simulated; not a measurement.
{"formula": "C16H12CdN10O6", "space_group": "P-1", "property": "electric field gradients and quadrupole couplings", "method": {"name": "r²SCAN+rVV10", "program": "dft", "known_error": "In our tests on 74 crystals, 83 quadrupole couplings of various elements lay typically 10% from the measured ones, and within 25% four times in five, though small ones can be far off."}, "notes": ["The gradients are for atoms at rest. Vzz is the tensor's principal value of largest size. A coupling is the size of eQVzz/h, for the isotope's tabulated quadrupole moment Q (Stone, IAEA, INDC(NDS)-0833, 2021). A site's number counts its element's sites in the structure's order.", "Our tests had no ²H, and no ¹⁴N in a molecule. Where water or a CH₃, NH₃ or NH₄ group turns, a measured coupling is an average, and can be far smaller.", "The remaining notes are on the crystal's structure and ground state.", "The gap in r²SCAN+rVV10 is typically 20 to 30% too narrow, by our tests."], "caution": "Some of these results are doubtful; see the notes after them.", "values": {"sites": {"Cd": {"Vzz_1e21_V_per_m2": 6.15, "asymmetry": 0.36}, "C1": {"Vzz_1e21_V_per_m2": 1.67, "asymmetry": 0.29}, "C2": {"Vzz_1e21_V_per_m2": -2.98, "asymmetry": 0.07}, "C3": {"Vzz_1e21_V_per_m2": -2.92, "asymmetry": 0.19}, "C4": {"Vzz_1e21_V_per_m2": 3.36, "asymmetry": 0.28}, "C5": {"Vzz_1e21_V_per_m2": 3.48, "asymmetry": 0.22}, "C6": {"Vzz_1e21_V_per_m2": -2.71, "asymmetry": 0.16}, "C7": {"Vzz_1e21_V_per_m2": -2.68, "asymmetry": 0.02}, "C8": {"Vzz_1e21_V_per_m2": -2.64, "asymmetry": 0.85}, "O1": {"Vzz_1e21_V_per_m2": 25.1, "asymmetry": 0.67, "isotope": "17O", "quadrupole_coupling_size_MHz": 15.5, "highest_NQR_line_MHz": 4.34}, "O2": {"Vzz_1e21_V_per_m2": -22.7, "asymmetry": 0.6, "isotope": "17O", "quadrupole_coupling_size_MHz": 14.1, "highest_NQR_line_MHz": 3.98}, "O3": {"Vzz_1e21_V_per_m2": -21.8, "asymmetry": 0.72, "isotope": "17O", "quadrupole_coupling_size_MHz": 13.5, "highest_NQR_line_MHz": 3.74}, "N1": {"Vzz_1e21_V_per_m2": -3.09, "asymmetry": 0.54, "Vzz_axis": "towards a neighbouring C", "isotope": "14N", "quadrupole_coupling_size_MHz": 1.53, "highest_NQR_line_MHz": 1.35}, "N2": {"Vzz_1e21_V_per_m2": 3.37, "asymmetry": 0.23, "Vzz_axis": "towards a neighbouring O", "isotope": "14N", "quadrupole_coupling_size_MHz": 1.67, "highest_NQR_line_MHz": 1.35}, "N3": {"Vzz_1e21_V_per_m2": -2.53, "asymmetry": 0.82, "Vzz_axis": "towards a neighbouring C", "isotope": "14N", "quadrupole_coupling_size_MHz": 1.25, "highest_NQR_line_MHz": 1.19}, "N4": {"Vzz_1e21_V_per_m2": -2.07, "asymmetry": 0.31, "Vzz_axis": "at 60° to its shortest bond (to O)", "isotope": "14N", "quadrupole_coupling_size_MHz": 1.02, "highest_NQR_line_MHz": 0.847}, "N5": {"Vzz_1e21_V_per_m2": 7.97, "asymmetry": 0.35, "Vzz_axis": "at 26° to its shortest bond (to C)", "isotope": "14N", "quadrupole_coupling_size_MHz": 3.94, "highest_NQR_line_MHz": 3.3}, "H1": {"Vzz_1e21_V_per_m2": 2.83, "asymmetry": 0.08, "isotope": "2H", "quadrupole_coupling_size_MHz": 0.195, "highest_NQR_line_MHz": 0.15}, "H2": {"Vzz_1e21_V_per_m2": 2.73, "asymmetry": 0.06, "isotope": "2H", "quadrupole_coupling_size_MHz": 0.189, "highest_NQR_line_MHz": 0.144}, "H3": {"Vzz_1e21_V_per_m2": 2.72, "asymmetry": 0.04, "isotope": "2H", "quadrupole_coupling_size_MHz": 0.188, "highest_NQR_line_MHz": 0.143}, "H4": {"Vzz_1e21_V_per_m2": 2.76, "asymmetry": 0.08, "isotope": "2H", "quadrupole_coupling_size_MHz": 0.19, "highest_NQR_line_MHz": 0.146}, "H5": {"Vzz_1e21_V_per_m2": 2.8, "asymmetry": 0.04, "isotope": "2H", "quadrupole_coupling_size_MHz": 0.194, "highest_NQR_line_MHz": 0.147}, "H6": {"Vzz_1e21_V_per_m2": 2.79, "asymmetry": 0.09, "isotope": "2H", "quadrupole_coupling_size_MHz": 0.193, "highest_NQR_line_MHz": 0.149}}}, "structure": {"cell": {"a": 7.627, "b": 7.358, "c": 9.392, "alpha": 81.18, "beta": 66.37, "gamma": 80.09}, "sites": [["Cd", "1a", 0, 0, 0], ["C", "2i", 0.1793, 0.8366, 0.4277], ["C", "2i", 0.2336, 0.4165, 0.7424], ["C", "2i", 0.2289, 0.2614, 0.0746], ["C", "2i", 0.3753, 0.5254, 0.7142], ["C", "2i", 0.3801, 0.7406, 0.3645], ["C", "2i", 0.4494, 0.7739, 0.9683], ["C", "2i", 0.4698, 0.1586, 0.6642], ["C", "2i", 0.4333, 0.5535, 0.3361], ["O", "2i", 0.1496, 0.1302, 0.7456], ["O", "2i", 0.1395, 0.5081, 0.3429], ["O", "2i", 0.3273, 0.2674, 0.3838], ["N", "2i", 0.0728, 0.2254, 0.1053], ["N", "2i", 0.2824, 0.2339, 0.7186], ["N", "2i", 0.2962, 0.8444, 0.9776], ["N", "2i", 0.2892, 0.4353, 0.3567], ["N", "2i", 0.3908, 0.3224, 0.0371], ["H", "2i", 0.0814, 0.4647, 0.7848], ["H", "2i", 0.0851, 0.7529, 0.5259], ["H", "2i", 0.1165, 0.8602, 0.3394], ["H", "2i", 0.1803, 0.9687, 0.4656], ["H", "2i", 0.3347, 0.6699, 0.736], ["H", "2i", 0.4917, 0.0136, 0.6462]], "relaxed_in": "r²SCAN+rVV10", "starting_structure": "a measured one from the Crystallography Open Database"}, "ground_state": {"method": "r²SCAN+rVV10", "program": "dft", "energy_above_hull_meV_per_atom": 473, "magnetic_order": "none"}, "notes_on_the_results": {"notes": ["By Löwdin's projections, N1's p orbital along the axis of Vzz holds 1.44 electrons, and the two across it 1.27 each on average; N2's p orbital along the axis of Vzz holds 1.03 electrons, and the two across it 1.25 each on average; N5's p orbital along the axis of Vzz holds 1.13 electrons, and the two across it 1.48 each on average. These counts move charge from anions to cations, so they compare only between sites with like neighbours, and to about 0.03 electron. In our tests such counts followed large changes of a gradient, but not always those of about 10%.", "Where the asymmetry is near 1, Vzz's sign and axis say little.", "The remaining notes are on the crystal's structure and ground state.", "The crystal's relaxation moved far from the starting structure.", "Its volume ends 8% smaller than in the measured structure from which it began. The calculation leaves out thermal and zero-point expansion."]}, "run_times": {"this_property": ["r²SCAN+rVV10 single point with electric field gradients (45 atoms, 96 k-points): 27 s on 16 vCPUs (AMD EPYC).", "r²SCAN+rVV10 single point (45 atoms, 96 k-points): 38 s on 16 vCPUs (AMD EPYC).", "Together these used 17 vCPU-minutes."]}}